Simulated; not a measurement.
{"formula": "FrH", "space_group": "Pm-3m", "property": "refractive index and optical absorption", "method": {"name": "r²SCAN+rVV10 by independent particles, moved to HSE06's gap, without excitons, local fields, phonons or spin–orbit coupling", "program": "dft", "known_error": "In our tests on 54 crystals with direct gaps over 1.2 eV, it missed the refractive index measured below the gap by 3% on average, while Abbe numbers were about a quarter too high, and absorption near the edge was often only half the measured."}, "notes": ["The onsets share the error of HSE06's gap. In our tests on 150 semiconductors to which it gave 1 to 4 eV, HSE06 missed the measured gap by 0.3 eV on average, and was up to about 1 eV too narrow in ionic ones.", "The remaining notes are on the crystal's structure and ground state.", "Nearly all the compounds of Fr from which the hull is built are copies of like elements' compounds, so a missing competing phase is likelier than usual.", "The gap in r²SCAN+rVV10 is typically 20 to 30% too narrow, by our tests."], "values": {"refractive_index_at_long_wavelengths": 1.9, "electronic_permittivity": 3.62, "refractive_index_at_589_nm": 1.98, "abbe_number": 14, "onset_of_direct_absorption_at_1_per_μm_eV": 3.27, "onset_above_band_gap_eV": 0.01, "onset_of_direct_absorption_at_10_per_μm_eV": 3.82, "direct_absorption_at_589_nm_per_μm": 0, "efficiency_of_an_ideal_solar_cell_0.5_μm_thick_by_direct_absorption_percent": 2.4}, "structure": {"cell": {"a": 3.884}, "sites": [["Fr", "1a", 0, 0, 0], ["H", "1b", 0.5, 0.5, 0.5]], "relaxed_in": "r²SCAN+rVV10", "starting_structure": "a guess, made by putting other elements into another crystal's structure, with its cell estimated from like compounds, by learned potentials and a fit to DFT's volumes"}, "ground_state": {"method": "r²SCAN+rVV10", "program": "dft", "energy_above_hull_meV_per_atom": 10, "magnetic_order": "none"}, "notes_on_the_results": {"notes": ["Every transition is moved up by 0.41 eV, which makes the least direct gap 3.26 eV, as in HSE06. That is also its band gap.", "The transition across r²SCAN+rVV10's least direct gap, at X, is allowed: its Kane energy 2|p|²/m is 2.81 eV, as a mean over polarisations.", "Up to 10 eV, the mean ε₂, smoothed by 0.1 eV, has peaks of 4.6 at 5.7 eV and 2.8 at 7.7 eV.", "The remaining notes are on the crystal's structure and ground state.", "The crystal lies 10 meV per atom above another structure of this formula, one built by analogy with a form of CsH, in space group Fm-3m."]}, "run_times": {"this_property": ["HSE06 single point (2 atoms, 256 k-points): 5 s on 16 vCPUs (Intel Xeon).", "r²SCAN+rVV10 single point with independent-particle optics, 2 runs (2 atoms, 7×7×7 k-mesh): 5 s (1 k-point for the optics, 6 empty bands) and 9 s (12 empty bands, k·p interpolation between the k-points) on 4 vCPUs (Intel Xeon).", "Together these used 2.3 vCPU-minutes."]}}